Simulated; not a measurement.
{"formula": "ScNiP", "space_group": "Pnma", "property": "surface energy and work function", "of": {"face": "(0 0 1)", "termination": "Ni, with P at 0.40 Å beneath it as cut"}, "method": {"name": "r²SCAN on a slab", "program": "dft", "known_error": "In our r²SCAN tests, work functions were 0.2 eV too low on average and up to 0.7 (37 faces of 16 crystals), and five elements' mean surface energies within 21% of measurement; compounds' are untested."}, "notes": ["The slab has no spin, so any moment that Ni would take up at the face is left out.", "The surface stress is rough: in our test on one face of a metal, it went from 0.8 to 1.9 N/m with the mesh and the thickness.", "The slab is bare and stoichiometric. A learned potential (PET-OMat) chose its cut and starting positions, from which r²SCAN relaxed it. A reconstruction may have been missed, and no other thickness was tried."], "caution": "The crystal's structure or ground state is in some doubt; see the notes after the results.", "structure": {"cell": {"a": 6.327, "b": 3.73, "c": 7.034}, "sites": [["Sc", "4c", 0.0198, 0.25, 0.1858], ["Ni", "4c", 0.1401, 0.25, 0.5608], ["P", "4c", 0.2668, 0.25, 0.8826]], "relaxed_in": "r²SCAN", "starting_structure": "a calculated one from the Materials Project", "slab": {"atoms": 24, "thickness_A": 14.1, "surface_cell": {"a": 3.73, "b": 6.33, "gamma": 90.0}}}, "values": {"surface_energy_J_per_m2": 1.92, "work_function_eV": 4.02, "tensile_surface_stress_averaged_over_directions_N_per_m": 0.8, "outer_atoms_move_out_from_slab_middle_A": {"Ni": -0.32}}, "ground_state": {"method": "r²SCAN", "program": "dft", "energy_above_hull_meV_per_atom": 0, "magnetic_order": "none"}, "notes_on_the_results": {"notes": ["The cut breaks 17.0 Ni–P (2.32 Å), 17.0 Sc–Ni (2.75 to 2.96 Å), 8.5 Ni–Ni (2.71 Å), 8.5 Sc–P (2.64 Å) and 8.5 Sc–Sc (3.22 Å) bonds per nm², for the two new faces together.", "The remaining notes are on the crystal's structure and ground state.", "The ground state's bands, in r²SCAN, touch or overlap only slightly, and that functional can close a real gap."]}, "run_times": {"this_property": ["The learned potential PET-OMat, first guess at the structure, which DFT may not use (12 atoms): 7 s on 4 vCPUs (Intel Xeon).", "The learned potential PET-OMat, screening and relaxations of candidate slabs, 3 runs (at most 112 atoms): from 29 s (1 face) to 2.3 min (13 faces) on 16 vCPUs, summing to 4.1 min.", "r²SCAN relaxation in a fixed cell, 3 runs (cell with vacuum, 5 steps): from 25 s (24 atoms, 60 k-points) to 96 s (60 atoms, 24 k-points) on 16 vCPUs (AMD EPYC), summing to 2.6 min.", "r²SCAN single point, 6 runs: from 18 s (12 atoms, 1,350 k-points) to 90 s (60 atoms, 48 k-points, cell with vacuum) on 16 vCPUs (AMD EPYC), summing to 3.7 min.", "Together these used 2.8 vCPU-hours.", "These runs were for 3 cuts of its faces together."]}}